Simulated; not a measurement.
{"material": "amorphous LaAlO₃", "defect": "interstitial F", "method": "These results are calculated by density functional theory, in the hybrid HSE06 unless a key names another functional. The film is modelled by 6 periodic cells, with no surface, which were chosen from 8 for a low energy and a wide gap. First the learned potential PET-MAD-S 1.6 quenched them from the melt at about 60 K/ps, with springs to keep hot anions from pairing. r²SCAN then aged each by keeping whichever of over 100 local disturbances lowered it, and r²SCAN+rVV10 relaxed it to zero stress. Plain r²SCAN then relaxed its atoms once more. Each site is a random hollow of a cell. The film only relaxes about the defect, and isn't melted or annealed with it, so an impurity that was there during growth may be bonded otherwise. The search can move the defect by a bond or more, and to another place at each charge. Our plane-wave PAW DFT code relaxed each charge at fixed volume and spin, first in r²SCAN (500 eV) from distorted starts and from the neighbouring charges' structures, and then in HSE06 (450 eV) from the best of those, at the k-point (¼, ¼, ¼), with Γ too for the band edges. Spin–orbit coupling and zero-point motion are left out. Charged cells have Kumagai and Oba's correction, and vertical levels that of Gake et al., both in our own code, with the film's dielectric constants from perturbation theory in r²SCAN, at Γ in one to three of its cells.", "known_error": "In our tests, mostly on vacancies, H and main-group guests in oxides and nitrides, a site's thermodynamic level in HSE06 moved by 0.05 eV in VASP at the same structures (root mean square), by 0.2 in a cell four times as large, and by 0.2 with 60% more starts, which moved a mean of six sites by 0.1. Most hardly moved, and a few by 1 eV or more. Those starts moved HSE06's vertical levels by 0.4 eV, and formation energies in both HSE06 and r²SCAN by 0.2, apart from two sites in Si₃N₄. Where we compared them, HSE06's gaps of such cells lay from about 1.5 eV under measured ones (SiO₂ and AlN) to about 1 over (Nb₂O₅), so whether a level near an edge is in a real film's gap isn't settled.", "check_against_measurements": "In HSE06, eleven vertical levels in amorphous oxides were 0.9 eV from measured absorption, photoemission and detrapping energies (root mean square), which misses our bar of 0.6, though an absorption also has the attraction that these leave out. The error in a change was 1.2 eV, against 2.1 for predicting none. HSE06's thermodynamic levels in two silicate glasses failed against redox potentials in melts: under 80% of pairs were in order, and changes were worse than predicting none. A melt compensates each charge and these cells don't, and the errors follow the defect's charge, by about 1 eV for each unit.", "definitions": "A level is the Fermi level at which two relaxed charges are equal in energy, whatever barrier lies between them. A vertical level keeps the atoms of its first charge, and has no attraction between electron and hole. Each method's edges are its own highest filled and lowest empty levels of the same cell with nothing added. They can be tail states, and they and the film's own traps can lie on the miscoordinated atoms that a fast quench leaves. U is the level at which a charge gains an electron less that at which it loses one. It is given only at sites where every carrier is on or beside the defect, so its mean needn't be the difference of the mean levels. A carrier counts as spread if under about half of it lies in a sphere of 15 atoms' volume. So small a cell can't hold a shallow, hydrogen-like state. A state with no unpaired electron is spin-restricted. Each method has its own state of each charge, which is the lowest that it found, except that one with a spread carrier has to be 0.7 eV lower to count, and one with a carrier trapped elsewhere 0.5 eV. Charges that weren't tried can be lower, as the film itself can trap further carriers. A bond is any contact within 0.45 Å of the covalent radii's sum that no third atom bridges at over 80°. Formation energies have the Fermi level at the method's own valence edge, and exchange atoms with F₂ molecules. They leave out what the glass itself gained, where undoing the defect shows a gain.", "charges_tried": ["0", "−1"], "sites": 6, "levels": [{"charges": "0/−1", "above_valence_edge_in_hse06_ev": {"mean": 1.15, "standard_deviation": 0.16, "sites": 6}, "below_conduction_edge_in_hse06_ev": {"mean": 4.12, "standard_deviation": 0.09, "sites": 6}, "above_valence_edge_by_site_in_hse06_ev": [1.08, 1.19, 1.31, 1.35, 0.94, 1.01], "above_valence_edge_where_all_carriers_are_on_or_beside_the_defect_in_hse06_ev": {"mean": 1.33, "standard_deviation": 0.03, "sites": 2}, "above_valence_edge_in_r2scan_ev": {"mean": 0.36, "standard_deviation": 0.28, "sites": 6}, "notes_on_hse06": ["At 4 of the 6 sites a carrier lies mainly on the film's atoms beyond the defect's first neighbours at charge 0, in a trap that the film has anyway or that the defect made.", "At 2 of the 6 sites the spin changes on the atoms beside the F, and hardly on the F itself."]}], "vertical_levels": [{"from_charge": "0", "to_charge": "−1", "above_valence_edge_in_hse06_ev": {"mean": 3.11, "standard_deviation": 0.02, "sites": 2}, "below_conduction_edge_in_hse06_ev": {"mean": 2.24, "standard_deviation": 0.06, "sites": 2}, "above_valence_edge_by_site_in_hse06_ev": [null, null, 3.12, 3.09, null, null], "notes_on_hse06": ["At 4 of the 6 sites there is no value, as a carrier lay away from the defect, the orbital nearest the gap wasn't the defect's, the changed state wasn't found on it, or a calculation failed. The mean leaves such sites out."]}, {"from_charge": "−1", "to_charge": "0", "above_valence_edge_in_hse06_ev": {"mean": 0.05, "sites": 1}, "below_conduction_edge_in_hse06_ev": {"mean": 5.32, "sites": 1}, "above_valence_edge_by_site_in_hse06_ev": [null, null, null, 0.05, null, null], "notes_on_hse06": ["At 5 of the 6 sites there is no value, as a carrier lay away from the defect, the orbital nearest the gap wasn't the defect's, the changed state wasn't found on it, or a calculation failed. The mean leaves such sites out."]}], "states_in_hse06": [{"charge": "0", "sites_by_where_its_carriers_lie": {"some trapped elsewhere in the film": 4, "on or beside the defect": 2}, "sites_where_it_is_the_lowest_of_the_charges_tried_somewhere_in_the_gap": 6, "sites_by_unpaired_electrons": {"1": 6}, "sites_by_element_with_most_spin": {"O": 6}, "the_guests_spin_and_bonds_are_of": "the 2 of these sites with no carrier elsewhere", "spin_on_the_added_F_where_the_state_has_unpaired_electrons": {"mean": 0.01, "standard_deviation": 0.0, "sites": 2}, "bonds_of_the_added_F": {"La": {"mean_number": 4.5, "mean_length_angstrom": 2.64}}, "formation_energy_in_hse06_ev": {"mean": -2.08, "standard_deviation": 0.36, "sites": 6}, "formation_energy_in_r2scan_ev": {"mean": -2.25, "standard_deviation": 0.37, "sites": 6}}, {"charge": "−1", "sites_where_it_is_the_lowest_of_the_charges_tried_somewhere_in_the_gap": 6, "sites_by_unpaired_electrons": {"0": 6}, "bonds_of_the_added_F": {"La": {"mean_number": 3.0, "mean_length_angstrom": 2.61}, "Al": {"mean_number": 0.3, "mean_length_angstrom": 1.79}}, "formation_energy_in_hse06_ev": {"mean": -0.93, "standard_deviation": 0.48, "sites": 6}, "formation_energy_in_r2scan_ev": {"mean": -1.89, "standard_deviation": 0.47, "sites": 6}}], "film": {"cells": 6, "atoms_in_a_cell": {"Al": 21, "La": 21, "O": 63}, "atoms_of_all_its_cells_by_number_of_bonds_in_r2scan": {"Al": {"4": 109, "5": 17}, "La": {"5": 3, "6": 33, "7": 62, "8": 23, "9": 5}, "O": {"3": 127, "4": 239, "5": 12}}, "density_in_r2scan_rvv10_g_per_cm3": 4.96, "static_dielectric_constant_in_r2scan": 16.1, "electronic_dielectric_constant_in_r2scan": 3.51, "gap_in_hse06_ev": 5.27, "gap_in_r2scan_ev": 4.18, "cells_found_to_trap_one_hole_stably_with_nothing_added_in_hse06": "6 of 6", "level_of_that_hole_above_valence_edge_in_hse06_ev": {"mean": 0.91, "standard_deviation": 0.12, "sites": 6}, "cells_found_to_trap_one_electron_stably_with_nothing_added_in_hse06": "6 of 6", "level_of_that_electron_above_valence_edge_in_hse06_ev": {"mean": 4.81, "standard_deviation": 0.15, "sites": 6}}, "run_times": ["a batch of r²SCAN relaxations in our DFT code, 72 runs (105 to 106 atoms): 17 to 1,293 s each on 16 vCPUs (AMD EPYC, Intel Xeon).", "a batch of r²SCAN single points in our DFT code, 6 runs (105 atoms): 11 to 14 s each on 16 vCPUs (AMD EPYC).", "a batch of HSE06 relaxations in our DFT code, 26 runs (2 to 106 atoms): 12 to 1,674 s each on 16 vCPUs (AMD EPYC, Intel Xeon).", "a batch of HSE06 single points in our DFT code, 8 runs (105 to 106 atoms): 31 to 478 s each on 16 vCPUs (AMD EPYC)."]}